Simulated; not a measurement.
{"material": "amorphous Al₇₃Zr₂₇ oxide", "family": "optical oxide films and glasses", "design": {"base": "Al", "second": "Zr", "second_percent": 27, "third": null, "third_percent": 0, "fourth": null, "fourth_percent": 0}, "nominal_atomic_percent": {"Al": 27.7, "O": 62.05, "Zr": 10.25}, "method": "One cell of this glass, which learned potentials quenched from the melt and DFT then relaxed. One cell's values scatter about the glass's. Springs kept the hot anions from pairing. So fast a quench leaves more disorder than a real glass has, and the composition may really crystallise or unmix. VASP then calculated the cells in r²SCAN+rVV10 at one k-point, without spin. A learned potential proposes how the ions follow a strain or a field, and directions in which it slides are pinned. That can leave one cell's modulus a fifth too high. The moduli are Voigt's averages, an upper bound. Neighbours are counted within 1.32 times the cation's usual distance to its three nearest anions, and their means are over the cations. The mean bond length averages each kind of bond's median. The formation energy is from the elements' crystals and molecules, with no correction. The electrons' responses are plain r²SCAN's. The spectrum is of independent electrons on a finer mesh, with the empty bands raised by HSE06's shift. Tauc's line is fitted where α is 30,000 to 200,000 per cm, and no gap is given where it ends well below the cells' lowest transitions. The index is at 633 nm, from ε∞ in a finite field, with that spectrum's dispersion.", "check_against_measurements": {"summary": "Against measurements on dense films and bulk glasses of oxides and oxynitrides, this method's mean error, and its root-mean-square error in a change, were: density 1% low and 5% (45 cases); Young's modulus 18% low and 21% (29 cases); index 1% high and 3% (34 cases); dielectric constant κ 3% low and 37% (76 cases); Tauc gap 13% low and 23% (31 cases, and 1 with no value). Over amorphous materials of all sorts, they were 1% high and 2% for 50 bond lengths, and 1% high and 13% for 53 coordination numbers. No formation energy or thermal conductivity was compared.", "properties": {"density": {"bar": "met", "least_change_taken_as_resolved": "12%"}, "Young's modulus": {"bar": "missed, with an error in a change of 21% (23% among films), against a bar of 11% and 64% for predicting no change", "least_change_taken_as_resolved": "26%"}, "refractive index": {"bar": "missed, with an error in a change of 4.1% among films, against a bar of 3.5% and 19% for predicting no change", "least_change_taken_as_resolved": "7%"}, "dielectric constant κ": {"bar": "missed, with an error in a change of 37% (45% among films), against a bar of 15% and 90% for predicting no change", "least_change_taken_as_resolved": "57%"}, "Tauc gap": {"bar": "missed, with an error in a change of 23%, against a bar of 9% and 39% for predicting no change", "least_change_taken_as_resolved": "26%"}, "mean bond length": {"bar": "missed, with an error in a change of 2.7% among films, against a bar of 2% and 22% for predicting no change", "least_change_taken_as_resolved": "4%"}, "mean coordination number": {"bar": "missed, with an error in a change of 13% (15% among films), against a bar of 10% and 69% for predicting no change", "least_change_taken_as_resolved": "17%"}}}, "atoms_in_the_cell": {"Al": 28, "O": 62, "Zr": 10}, "density_g_per_cm3": 3.989, "youngs_modulus_gpa": 146.963, "mean_coordination": 5.105, "mean_bond_length_angstrom": 1.923, "formation_energy_ev_per_atom": -3.353, "static_dielectric_constant": 12.597, "refractive_index": 1.849, "tauc_gap_ev": 5.47, "bulk_modulus_gpa": 107.503, "shear_modulus_gpa": 57.761, "electronic_dielectric_constant": 3.344, "hse06_gap_between_levels_at_gamma_ev": 5.325, "failures": [], "structure_from_the_learned_potential": {"cubic_cell_side_angstrom": 10.348, "positions_angstrom": {"Al": [[1.314, 3.243, 0.282], [2.443, 7.079, 8.695], [9.738, 0.345, 9.46], [1.824, 2.484, 4.821], [5.948, 3.895, 10.282], [3.236, 5.376, 4.942], [10.207, 0.193, 6.491], [6.757, 5.957, 2.539], [5.644, 1.532, 0.878], [9.297, 2.221, 4.842], [6.862, 8.931, 3.486], [1.421, 10.016, 4.107], [10.325, 7.762, 6.372], [7.534, 3.033, 3.038], [2.822, 9.482, 6.899], [4.58, 9.411, 1.516], [6.048, 6.589, 5.229], [3.894, 4.49, 7.996], [3.774, 8.252, 4.348], [10.155, 8.001, 9.45], [1.558, 10.343, 0.936], [8.561, 2.618, 0.172], [4.994, 6.535, 10.328], [9.228, 0.361, 2.259], [8.211, 2.353, 7.537], [2.004, 1.875, 8.307], [7.358, 9.54, 6.342], [5.416, 8.37, 7.732]], "O": [[7.961, 3.46, 4.82], [2.294, 4.338, 1.224], [5.116, 5.065, 9.139], [9.645, 6.03, 6.685], [0.235, 3.514, 4.792], [4.254, 6.869, 5.251], [0.576, 10.196, 2.5], [0.463, 0.78, 8.036], [1.818, 2.683, 6.583], [3.944, 9.551, 5.548], [6.608, 2.971, 7.307], [3.627, 8.154, 7.836], [0.585, 6.911, 0.304], [4.237, 4.569, 6.273], [6.836, 10.135, 4.757], [0.892, 7.735, 8.034], [3.615, 2.84, 8.465], [4.65, 0.773, 2.158], [0.634, 9.486, 10.083], [9.202, 3.785, 7.496], [5.687, 5.15, 3.911], [8.679, 1.252, 6.283], [6.809, 5.439, 6.333], [9.966, 7.491, 4.657], [3.154, 0.482, 7.937], [4.857, 1.86, 5.909], [2.857, 9.167, 1.223], [5.954, 2.167, 9.558], [3.278, 6.129, 2.997], [9.088, 9.111, 6.642], [6.158, 10.034, 7.649], [7.89, 9.509, 2.171], [8.175, 4.777, 2.625], [2.424, 5.474, 8.016], [6.448, 7.957, 6.363], [5.361, 7.823, 1.201], [8.746, 1.7, 3.259], [3.215, 6.833, 10.289], [1.257, 9.298, 6.007], [0.348, 0.976, 4.927], [1.111, 3.392, 8.884], [8.512, 1.625, 9.035], [8.969, 6.563, 9.252], [5.848, 2.544, 3.63], [5.022, 9.025, 3.317], [5.81, 10.13, 0.303], [7.015, 7.23, 3.837], [9.957, 3.659, 0.701], [4.673, 3.045, 0.955], [7.802, 6.906, 1.293], [2.67, 1.019, 4.122], [6.058, 7.508, 9.133], [9.461, 1.085, 0.721], [8.705, 9.165, 9.423], [3.022, 3.695, 4.114], [1.539, 5.635, 5.42], [2.204, 8.442, 3.615], [7.725, 4.284, 9.858], [7.176, 2.496, 1.337], [1.862, 1.555, 0.172], [5.632, 5.3, 1.234], [0.339, 5.985, 2.522]], "Zr": [[0.822, 4.413, 7.085], [8.014, 5.355, 7.932], [7.164, 8.59, 0.244], [2.058, 7.137, 1.785], [5.06, 1.488, 7.924], [5.938, 3.619, 5.441], [3.914, 4.21, 2.334], [9.94, 5.604, 4.308], [9.336, 5.621, 0.849], [4.78, 0.759, 4.213]]}}, "structure_relaxed_by_dft": {"cubic_cell_side_angstrom": 10.345, "positions_angstrom": {"Al": [[1.312, 3.243, 0.283], [2.445, 7.079, 8.702], [9.735, 0.354, 9.458], [1.82, 2.478, 4.821], [5.945, 3.898, 10.276], [3.229, 5.381, 4.944], [10.207, 0.196, 6.488], [6.762, 5.954, 2.538], [5.644, 1.534, 0.872], [9.291, 2.219, 4.838], [6.858, 8.929, 3.488], [1.417, 10.007, 4.103], [10.328, 7.764, 6.374], [7.528, 3.033, 3.039], [2.825, 9.468, 6.899], [4.585, 9.411, 1.507], [6.049, 6.576, 5.229], [3.883, 4.491, 7.996], [3.779, 8.248, 4.341], [10.159, 8.009, 9.448], [1.564, 10.339, 0.938], [8.557, 2.623, 0.17], [4.996, 6.53, 10.327], [9.221, 0.356, 2.257], [8.204, 2.36, 7.533], [2.002, 1.87, 8.303], [7.358, 9.534, 6.345], [5.424, 8.354, 7.735]], "O": [[7.949, 3.45, 4.818], [2.286, 4.331, 1.236], [5.104, 5.064, 9.138], [9.643, 6.044, 6.696], [0.232, 3.508, 4.787], [4.26, 6.868, 5.247], [0.57, 10.18, 2.497], [0.462, 0.781, 8.036], [1.816, 2.675, 6.582], [3.94, 9.55, 5.542], [6.593, 2.939, 7.294], [3.635, 8.144, 7.836], [0.593, 6.926, 0.312], [4.228, 4.573, 6.275], [6.833, 10.128, 4.763], [0.903, 7.749, 8.031], [3.613, 2.838, 8.459], [4.647, 0.775, 2.149], [0.627, 9.492, 10.09], [9.187, 3.796, 7.483], [5.689, 5.146, 3.908], [8.687, 1.26, 6.283], [6.799, 5.425, 6.339], [9.972, 7.493, 4.654], [3.147, 0.473, 7.94], [4.835, 1.861, 5.901], [2.863, 9.167, 1.216], [5.955, 2.173, 9.55], [3.285, 6.126, 3.008], [9.088, 9.111, 6.63], [6.153, 10.019, 7.647], [7.884, 9.503, 2.171], [8.177, 4.775, 2.631], [2.416, 5.476, 8.023], [6.459, 7.945, 6.364], [5.373, 7.825, 1.194], [8.739, 1.697, 3.254], [3.22, 6.829, 10.292], [1.261, 9.3, 6.0], [0.347, 0.974, 4.922], [1.105, 3.392, 8.882], [8.516, 1.636, 9.029], [8.979, 6.576, 9.265], [5.839, 2.549, 3.622], [5.023, 9.023, 3.309], [5.82, 10.13, 0.297], [7.005, 7.228, 3.834], [9.952, 3.663, 0.699], [4.668, 3.049, 0.95], [7.802, 6.9, 1.296], [2.659, 1.02, 4.106], [6.072, 7.484, 9.128], [9.447, 1.089, 0.723], [8.703, 9.169, 9.401], [3.018, 3.692, 4.123], [1.532, 5.629, 5.426], [2.208, 8.439, 3.613], [7.719, 4.282, 9.839], [7.171, 2.508, 1.333], [1.853, 1.555, 0.172], [5.637, 5.301, 1.232], [0.347, 5.983, 2.528]], "Zr": [[0.818, 4.405, 7.088], [8.014, 5.381, 7.939], [7.174, 8.587, 0.244], [2.061, 7.14, 1.797], [5.055, 1.484, 7.923], [5.924, 3.612, 5.439], [3.916, 4.2, 2.34], [9.937, 5.598, 4.311], [9.352, 5.629, 0.864], [4.764, 0.764, 4.205]]}}, "run_times": ["melt and quench on the learned potential PET-MAD-S 1.6, 6 runs (100 to 103 atoms): 7,394 to 10,707 s each on 4 vCPUs (AMD EPYC).", "r²SCAN+rVV10 relaxation in VASP, 6 runs (100 to 103 atoms): 240 to 901 s each on 16 vCPUs (AMD EPYC, Intel Xeon).", "r²SCAN response to a field in VASP, 4 runs (100 to 103 atoms): 666 to 1,485 s each on 16 vCPUs (AMD EPYC, Intel Xeon).", "r²SCAN+rVV10 force constants in VASP, 4 runs (100 to 103 atoms): 462 to 591 s each on 16 vCPUs (AMD EPYC, Intel Xeon).", "r²SCAN+rVV10 elastic constants in VASP, 6 runs (100 to 103 atoms): 531 to 1,202 s each on 16 vCPUs (AMD EPYC, Intel Xeon).", "HSE06 levels in VASP, 4 runs (100 to 103 atoms): 112 to 240 s each on 16 vCPUs (Intel Xeon).", "r²SCAN optical spectrum in VASP, 4 runs (100 to 103 atoms): 369 to 431 s each on 16 vCPUs (AMD EPYC, Intel Xeon)."]}